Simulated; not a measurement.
{"formula": "Ta2Nb5Co6", "space_group": "R-3m", "property": "plasma frequency and Fermi velocity", "method": {"name": "r²SCAN", "program": "The DFT code and BoltzTraP2 26.3.1", "known_error": "In our tests on 28 metals, its plasma frequencies missed the measured ones by 13% in the median and were mostly too high, most of all in the magnets Fe and FeSn, at 1.7 and 2.6 times the measured."}, "notes": ["BoltzTraP2 interpolated the bands from 2341 irreducible k-points. The sums over the Fermi surface are at 300 K, without spin–orbit coupling, averaged over magnetic domains. The plasma frequency is Drude's, unscreened. All electrons are taken to have one mean free path λ, which isn't calculated. Correlations that make electrons heavier are left out.", "These are the figures of the magnetic order that is given, and can change much with that order.", "The remaining notes are on the crystal's structure and ground state.", "r²SCAN puts the magnetic metals Cr, Fe and Co too low in energy beside many of their compounds, so one that has been made can seem unstable, most of all where that element is among its competing phases.", "r²SCAN can give a metal moments that are too large, or that the real one lacks, and can choose the wrong order."], "caution": "The crystal's structure or ground state is in some doubt; see the notes after the results.", "structure": {"cell": {"a": 4.944, "c": 26.409}, "sites": [["Ta", "6c", 0, 0, 0.4496], ["Nb", "3a", 0, 0, 0], ["Nb", "6c", 0, 0, 0.1654], ["Nb", "6c", 0, 0, 0.3456], ["Co", "18h", 0.1628, 0.8372, 0.7454]], "relaxed_in": "r²SCAN", "starting_structure": "a calculated one, made by putting other elements into a structure from the Materials Project or the Crystallography Open Database and relaxing it with the learned potential PET-OMat"}, "values": {"plasma_frequency_eV": 2.08, "rms_fermi_velocity_1e5_m_per_s": 1.57, "resistivity_times_mean_free_path_1e-16_ohm_m2": 19.8, "lowest_plasma_frequency_eV": 1.77, "highest_plasma_frequency_eV": 2.21, "resistivity_times_mean_free_path_along_best_axis_1e-16_ohm_m2": 17.4, "resistivity_times_mean_free_path_along_worst_axis_1e-16_ohm_m2": 26.9}, "ground_state": {"method": "r²SCAN", "program": "dft", "energy_above_hull_meV_per_atom": 48, "magnetic_order": "antiferromagnetic"}, "notes_on_the_results": {"notes": ["The plasma frequency is 2.21 eV in the ab plane and 1.77 along c, with a root mean square of 2.08. On their own k-mesh, these sums have 0.96 states per eV and atom at the Fermi level.", "The resistivity times λ is 17.4 × 10⁻¹⁶ Ω m² in the ab plane and 26.9 along c, with a harmonic mean of 19.8.", "The remaining notes are on the crystal's structure and ground state.", "Another structure of this formula, one from OQMD in space group R-3m too but with its atoms arranged differently, lies 9 meV per atom below the crystal.", "In its magnetic order, a distortion strains the crystal by up to 1.7% and shifts atoms by up to 0.01 Å, which is averaged out in the structure that is given."]}, "run_times": {"this_property": ["r²SCAN single point with band energies, 13 runs (13 atoms, 500 k-points, spin-polarised): from 61 s (bands at 113 k-points) to 2.6 min (bands at 390 k-points) on 16 vCPUs, summing to 21 min.", "BoltzTraP2, band interpolation and Boltzmann transport, 4 runs (13 atoms, 18 bands): from 4 s (113 irreducible k-points) to 26 s (2,341 irreducible k-points) on 4 vCPUs (Intel Xeon), summing to 43 s.", "Together these used 5.7 vCPU-hours."]}}